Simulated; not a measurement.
{"formula": "ZnCoGeO4", "space_group": "Cmcm", "property": "magnetic ground state among collinear orders", "method": {"name": "r²SCAN+U (U = 2.3 eV on Co)", "program": "dft", "known_error": "On oxides and halides with a U in our tests, it told rightly whether a magnet has a net moment or is an antiferromagnet in 158 of 184, missed measured ordered moments by 0.3 μB on average, and gave an order to 10 of 11 that really have none. Its competing phases and elements may have used any of our builds. Put on one zero, their energies agreed within 0.13 meV per atom in nine of ten, but about one magnetic run in fifty ended in another state."}, "notes": ["The moments are spins alone, and a site's is that within a sphere whose radius is about 0.4 of its atom's shortest bond.", "A label such as O2 counts that element's sites, in the structure's order.", "In our tests on oxides, the gap in r²SCAN with a U missed measured ones by 0.5 eV on average, and was about as often too wide as too narrow."], "caution": "Some of these results are doubtful; see the notes after them.", "values": {"magnetic_order": "antiferromagnetic", "kind_of_order_is_decided_in_this_method": true, "net_moment_μB_per_formula_unit": 0.0, "site_moments_μB": {"Co": [2.62, -2.62], "O2": [0.04, -0.04]}, "list_of_orders": [{"order": "the ground state's order (spins opposed in none of the Co–Co pairs at 3.10 Å and half at 5.23 Å)", "energy_meV_per_magnetic_atom": -4.9}, {"order": "spins opposed in none of the Co–Co pairs at 3.10 Å and all at 5.23 Å", "energy_meV_per_magnetic_atom": -4.3}, {"order": "spins opposed in half of the Co–Co pairs at 3.10 Å and half at 5.23 Å", "energy_meV_per_magnetic_atom": -3.0}, {"order": "spins opposed in half of the Co–Co pairs at 3.10 Å and none at 5.23 Å", "energy_meV_per_magnetic_atom": -0.7}, {"order": "spins opposed in all of the Co–Co pairs at 3.10 Å and none at 5.23 Å", "energy_meV_per_magnetic_atom": -0.5}, {"order": "parallel spins", "energy_meV_per_magnetic_atom": 0}]}, "structure": {"cell": {"a": 5.676, "b": 8.795, "c": 6.194}, "sites": [["Zn", "4c", 0, 0.337, 0.25], ["Co", "4a", 0, 0, 0], ["Ge", "4c", 0, 0.6507, 0.25], ["O", "8f", 0, 0.2338, 0.5213], ["O", "8g", 0.2361, 0.5158, 0.25]], "relaxed_in": "r²SCAN+U (U = 2.3 eV on Co)", "starting_structure": "a calculated one from the Alexandria database"}, "ground_state": {"method": "r²SCAN+U", "program": "dft", "energy_above_hull_meV_per_atom": 66}, "notes_on_the_results": {"notes": ["By their coarse meshes of k-points, the list's energies can be several meV off.", "The crystal lies 66 meV per atom above another structure of this formula, one from OQMD in space group P4_122.", "Spins are parallel out to 3.10 Å, and opposed in all of the Co–Co pairs at 5.22 Å and in none at 5.24 Å. The spins form alternating (1 −1 0) layers, 4.8 Å apart.", "This is the lowest state found from ten collinear starts. The list's distances and energies, per Co, are from rougher runs with fewer k-points, on the structure relaxed from parallel spins. With the full k-points, and relaxed only where that promised a gain, this state lies 4.9 meV per Co below parallel spins. Relaxing this order promised next to no gain, so its structure is the one to which the parallel start relaxed. The list leaves out further states, from −0.3 up.", "The electrons with a U may settle in several states, and this is the lowest that a search found in this cell. The orbitals with a U have less symmetry than the starting structure, and the atoms were free to follow."]}}